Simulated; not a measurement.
{"formula": "HgIn2I8", "space_group": "C2/m", "property": "orbital make-up of the electronic states", "method": {"name": "r²SCAN+rVV10, with Löwdin's projections of the states", "program": "our DFT code", "known_error": "In our tests on 61 crystals, our DFT code and VASP agreed within 0.05 eV on a centre and 1 point on a share nine times in ten, but another choice of orbitals often changes a share by 10 to 60% of itself, and typically moves a centre by 0.1 eV, or by 0.3 for an early metal's d and 0.7 for a metal's p."}, "notes": ["Our DFT code projects the states on free atoms' orbitals, made orthogonal by Löwdin's method, and our own script averages over energy, so counts and shares are approximate.", "A shell's centre is the mean energy of the middle 80% of its filled states, over all its element's atoms, and its marks are the means around their 10% and 90% points. Its count includes its share of the bonds, so a formally empty shell has one too.", "Energies are from the valence-band top, and states are counted down to −17 eV. A shell may have gaps between its marks, so its centre is a mean and needn't be a level. Weight in a distant band can pull a mark far out, and the centre too.", "The shares of the highest filled and the lowest empty state are means over any states that are degenerate with them. Those within 0.3 eV can differ, since a flatter band nearby can outweigh that state.", "These states are calculated without spin–orbit coupling, which would split Hg 5d, I 5p and In 5p.", "The remaining notes are on the crystal's structure and ground state.", "The gap of a halide in r²SCAN+rVV10 is typically 25 to 35% too narrow, by our tests.", "With spin–orbit coupling a gap in r²SCAN+rVV10 is usually too narrow, so it needn't be nearer the real one than the gap without."], "caution": "Some of these results are doubtful; see the notes after them.", "values": {"filled_shells": {"Hg 5d": {"electrons_per_atom": 10.0, "centre_eV": -6.16, "lower_mark_eV": -6.3, "upper_mark_eV": -5.6}, "In 5s": {"electrons_per_atom": 1.1, "centre_eV": -5.89, "lower_mark_eV": -12.2, "upper_mark_eV": -4.5}, "In 5p": {"electrons_per_atom": 1.6, "centre_eV": null, "lower_mark_eV": null, "upper_mark_eV": -1.6}, "I 5p": {"electrons_per_atom": 5.3, "centre_eV": -1.45, "lower_mark_eV": -3.6, "upper_mark_eV": -0.3}}, "shares_within_0.3_eV_of_the_valence_band_top_percent": {"I 5p": 97, "Hg 5d": 2, "the rest": 1}, "shares_within_0.3_eV_of_the_conduction_band_bottom_percent": {"I 5p": 46, "In 5s": 6, "In 5p": 2, "the rest": 46}, "shares_of_the_highest_filled_state_percent": {"I 5p": 98, "Hg 5d": 1, "the rest": 1}, "shares_of_the_lowest_empty_state_percent": {"I 5p": 46, "In 5s": 11, "In 5p": 1, "the rest": 42}}, "structure": {"cell": {"a": 15.111, "b": 8.568, "c": 7.101, "beta": 90.84}, "sites": [["Hg", "2a", 0, 0, 0], ["In", "4i", 0.1775, 0, 0.6058], ["I", "4i", 0.1818, 0, 0.2221], ["I", "4i", 0.3458, 0, 0.735], ["I", "8j", 0.0786, 0.244, 0.7514]], "relaxed_in": "r²SCAN+rVV10", "starting_structure": "a calculated one from the Alexandria database"}, "ground_state": {"method": "r²SCAN+rVV10", "program": "our DFT code", "energy_above_hull_meV_per_atom": 40, "magnetic_order": "none"}, "notes_on_the_results": {"notes": ["Part of In 5p lies far down, among the s bands, which pull its lower mark down to −11.9 eV, and can pull its centre too, which comes out at −4.96 eV, so neither is given as a value.", "The rest of the states lies in shells that aren't named, such as most elements' outer s, or in no orbital, as between the atoms. At the conduction-band bottom it is so large that the named shells are a poor description. Most metals' empty p shells aren't projected on, so their neighbours' counts and shares take in part of that weight.", "The remaining notes are on the crystal's structure and ground state.", "The crystal's relaxation moved far from the starting structure."]}, "run_times": {"this_property": ["Our DFT code, r²SCAN+rVV10 single point with density of states (11 atoms, 4×4×4 k-mesh, 8×8×8 k-mesh for the density of states): 64 s on 16 vCPUs (Intel Xeon)."]}}